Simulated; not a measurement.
{"formula": "Nb2V4Ga3N3", "space_group": "C2/c", "property": "Bader charges", "method": {"name": "r²SCAN, with Bader's analysis of the density", "program": "our DFT code", "known_error": "In our tests on over 100 crystals, our DFT code's and VASP's mean charges of an element differed by 0.01 e in the median, and by about 0.3 e at most, in perchlorates, where our DFT code's match a calculation with all the electrons."}, "notes": ["A Bader charge is not an oxidation state: in a salt it's usually smaller, and in an alloy it also counts how the atoms share the space.", "Our own script averages the atoms' charges, and gives any maximum of the density on a bond between two like atoms of a non-metal or metalloid to those atoms.", "Electrons between the atoms, as in an electride, count as an atom's unless the density has a maximum there."], "caution": "The crystal's structure or ground state is in some doubt; see the notes after the results.", "structure": {"cell": {"a": 8.927, "b": 5.15, "c": 13.105, "beta": 103.48}, "sites": [["Nb", "8f", 0.0458, 0.0834, 0.8885], ["V", "8f", 0.1095, 0.418, 0.0773], ["V", "8f", 0.2232, 0.4155, 0.4229], ["Ga", "4e", 0, 0.4775, 0.25], ["Ga", "8f", 0.2182, 0.1337, 0.2495], ["N", "4c", 0.25, 0.25, 0], ["N", "8f", 0.0789, 0.237, 0.5]], "relaxed_in": "r²SCAN", "starting_structure": "a calculated one from the Open Quantum Materials Database"}, "values": {"mean_charges_e": {"Nb": 1.27, "V": 1.17, "Ga": -0.68, "N": -1.72}, "mean_basin_volumes_Å3": {"Nb": 14.4, "V": 9.4, "Ga": 16.9, "N": 9.8}}, "ground_state": {"method": "r²SCAN", "program": "our DFT code", "energy_above_hull_meV_per_atom": 47, "magnetic_order": "antiferromagnetic"}, "notes_on_the_results": {"notes": ["The remaining notes are on the crystal's structure and ground state.", "Only some starts reach its moments, and DFT often gives such a metal moments that the real one lacks, so this one's may not be real."]}, "run_times": {"this_property": ["Our DFT code, r²SCAN single point with Bader charges (24 atoms, 300 k-points, spin-polarised): 4.2 min on 16 vCPUs (Intel Xeon)."]}}